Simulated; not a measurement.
{"formula": "CuInZrSeS2", "space_group": "Cmcm", "property": "Seebeck coefficient against doping and temperature", "of": {"carriers": "holes"}, "method": {"name": "Boltzmann equation at a constant relaxation time, on HSE06's bands with spin–orbit coupling, as our own script fitted them to its levels and r²SCAN's", "program": "The DFT code and BoltzTraP2 26.3.1", "known_error": "In our tests on 16 doped crystals with gaps under 1 eV in r²SCAN, it missed 66 measured coefficients by 20 μV/K in the median, and nine in ten by under 70."}, "notes": ["BoltzTraP2 interpolated the bands from 383 k-points that symmetry leaves distinct, and misses further points near the edges by about 1 meV.", "Each mass is that of one parabolic band with as many holes and the same conductivity or Seebeck coefficient. Those are of the holes alone, and count the undoped crystal's own among them.", "The values without an axis are for grains of all orientations side by side.", "While one sign of carrier conducts, the coefficient depends on how the relaxation time changes with energy, and not on its length. The second set of values has scattering in proportion to the density of states, which in doped crystals missed measurements by more, nearly always falling short, and sometimes had the wrong sign.", "Doping only moves the Fermi level in the static crystal's bands, which is crude at 10²¹ per cm³. Phonon drag and polarons are left out, and whether the crystal can be so doped or so heated isn't calculated.", "The remaining notes are on the crystal's structure and ground state.", "r²SCAN puts Cu's and Ag's filled d levels too high, so such a compound's gap is typically 0.6 to 1.1 eV too narrow, and can close."], "caution": "Some of these results are doubtful; see the notes after them.", "structure": {"cell": {"a": 3.74, "b": 14.302, "c": 10.024}, "sites": [["Cu", "4c", 0, 0.464, 0.25], ["In", "4c", 0, 0.7577, 0.25], ["Zr", "4a", 0, 0, 0], ["Se", "4c", 0, 0.0745, 0.25], ["S", "8f", 0, 0.3806, 0.0572]], "relaxed_in": "r²SCAN", "starting_structure": "a calculated one from the Open Quantum Materials Database"}, "values": {"net_doping_per_cm3": [1e+18, 1e+19, 1e+20, 1e+21], "seebeck_coefficient_microvolt_per_K": {"300 K": [467, 273, 123, 45], "600 K": [598, 402, 223, 84], "900 K": [549, 471, 282, 115]}, "seebeck_coefficient_with_scattering_by_density_of_states_microvolt_per_K": {"300 K": [405, 211, 48, 23], "600 K": [506, 309, 132, 41], "900 K": [535, 379, 194, 63]}, "seebeck_coefficient_by_axis_microvolt_per_K": {"a": {"300 K": [508, 316, 169, 52], "600 K": [653, 456, 269, 98], "900 K": [451, 511, 319, 135]}, "b": {"300 K": [469, 275, 113, 57], "600 K": [582, 385, 204, 92], "900 K": [614, 459, 270, 120]}, "c": {"300 K": [455, 260, 107, 35], "600 K": [575, 379, 202, 65], "900 K": [608, 446, 256, 92]}}, "conductivity_over_relaxation_time_1e18_per_ohm_m_s": {"300 K": [0.048, 0.47, 3.9, 32], "600 K": [0.038, 0.38, 3.5, 30], "900 K": [0.039, 0.33, 3.2, 28]}, "conductivity_over_relaxation_time_by_axis_1e18_per_ohm_m_s": {"a": {"300 K": [0.026, 0.26, 2.8, 42], "600 K": [0.031, 0.32, 3.3, 40], "900 K": [0.045, 0.35, 3.6, 38]}, "b": {"300 K": [0.026, 0.26, 2.2, 13], "600 K": [0.02, 0.19, 1.8, 13], "900 K": [0.018, 0.16, 1.5, 12]}, "c": {"300 K": [0.092, 0.89, 6.6, 42], "600 K": [0.063, 0.62, 5.5, 38], "900 K": [0.055, 0.49, 4.6, 33]}}, "undoped_seebeck_coefficient_microvolt_per_K": {"600 K": 5, "900 K": -21}, "undoped_seebeck_coefficient_with_scattering_by_density_of_states_microvolt_per_K": {"600 K": 591, "900 K": 328}, "undoped_seebeck_coefficient_by_axis_microvolt_per_K": {"a": {"600 K": -550, "900 K": -344}, "b": {"600 K": 617, "900 K": 393}, "c": {"600 K": 650, "900 K": 448}}, "undoped_conductivity_over_relaxation_time_1e18_per_ohm_m_s": {"600 K": 0.00034, "900 K": 0.02}, "undoped_conductivity_over_relaxation_time_by_axis_1e18_per_ohm_m_s": {"a": {"600 K": 0.00055, "900 K": 0.035}, "b": {"600 K": 0.00011, "900 K": 0.0063}, "c": {"600 K": 0.00036, "900 K": 0.019}}, "undoped_carriers_of_each_sign_per_cm3": {"600 K": 4700000000000000.0, "900 K": 3e+17}, "fermi_level_below_the_valence_band_top_eV": {"300 K": [-0.08, -0.01, 0.07, 0.27], "600 K": [-0.22, -0.1, 0.03, 0.25], "900 K": [-0.39, -0.22, -0.03, 0.23]}, "conductivity_mass_in_electron_masses": {"300 K": [0.58, 0.6, 0.73, 0.88], "600 K": [0.74, 0.75, 0.8, 0.94], "900 K": [0.84, 0.85, 0.87, 1.0]}, "seebeck_mass_in_electron_masses": {"300 K": [0.81, 0.82, 1.0, 1.5], "600 K": [1.1, 1.1, 1.3, 1.5], "900 K": [1.3, 1.3, 1.4, 1.4]}, "highest_power_factor_over_relaxation_time_1e10_W_per_m_K2_s": {"300 K": 9.5, "600 K": 25, "900 K": 40}, "doping_at_that_power_factor_per_cm3": {"300 K": 5e+20, "600 K": 5e+20, "900 K": 6e+20}, "seebeck_coefficient_at_that_power_factor_microvolt_per_K": {"300 K": 78, "600 K": 128, "900 K": 152}, "with_a_coefficient_of_at_least_100_microvolt_per_K": {"highest_power_factor_over_relaxation_time_1e10_W_per_m_K2_s": {"300 K": 7.7}, "doping_at_that_power_factor_per_cm3": {"300 K": 2e+20}, "seebeck_coefficient_at_that_power_factor_microvolt_per_K": {"300 K": 100}}, "gap_of_these_bands_eV": 1.06}, "ground_state": {"method": "r²SCAN", "program": "dft", "energy_above_hull_meV_per_atom": 82, "magnetic_order": "none"}, "notes_on_the_results": {"notes": ["The bands are r²SCAN's, corrected by a fit to HSE06's own levels at 51 k-points. Near the edges the fit misses a point that is left out of it by about 10 meV, on average.", "The bands have a gap of 1.06 eV, against a gap of 0.63 eV in r²SCAN with spin–orbit coupling.", "Within 0.3 eV of their top, the valence bands have maxima at the zone-boundary point k = (0, 1, 0) (one valley), at Γ (one valley, 0.07 eV lower), at the zone-boundary point k = (0, 1, 0) (one valley, 0.14 eV lower) and at Γ (one valley, 0.17 eV lower). Here k is in the reciprocal axes of the conventional cell. Near the valence band's top the fit misses one of HSE06's own levels by 32 meV, so a valley there may be only the fit's, and the holes' masses and coefficients may be well off. Valleys with a barrier of under 15 meV between them count as one.", "The undoped crystal's own electrons and holes change the coefficient by 10 μV/K or more up to 10¹⁸ per cm³ at 900 K, and the second set's often at heavier doping and lower temperature too. Those values hang on the gap, and on giving electrons and holes the same relaxation time.", "The undoped values hang on the gap, and the coefficient above all on the assumption that electrons and holes have the same relaxation time. At 900 K the two sets disagree even in its sign, so the bands alone don't settle it. At 600 K they hold only for a perfect crystal, since a real one's defects can outnumber so few carriers. At 600 K the coefficient can be tens of μV/K off, since the sums count no state over 18 kT from the Fermi level. At 300 K the gap is too wide for the sums to give them.", "The highest power factor is sought among the dopings of 10¹⁷ to 10²¹ per cm³ that give the coefficient the carriers' own sign, and leave the Fermi level within 0.5 eV of the gap. At 300 K its coefficient is under 100 μV/K in size, so the carriers' own conduction of heat would leave a poor thermoelectric."]}, "run_times": {"this_property": ["r²SCAN+SOC single point with band energies, 8 runs (12 atoms, 80 k-points): from 30 s (bands at 16 k-points) to 77 s (bands at 102 k-points) on 16 vCPUs, summing to 6.5 min.", "Gaussian-process model of a hybrid's correction to the bands, 4 runs: 1 to 2 s each on 4 vCPUs (AMD EPYC), summing to 5 s.", "HSE06+SOC single point with band energies, 4 runs (12 atoms, 20 k-points, light settings): from 2.2 min to 2.9 min (both of those: bands at 12 k-points) on 16 vCPUs (Intel Xeon), summing to 10 min.", "BoltzTraP2, band interpolation and Boltzmann transport (12 atoms, 9 bands, 383 irreducible k-points): 3 s on 4 vCPUs (AMD EPYC).", "BoltzTraP2, band interpolation and search for valleys (12 atoms, 9 bands, 383 irreducible k-points): 2 s on 4 vCPUs (AMD EPYC).", "Together these used 4.4 vCPU-hours."]}}